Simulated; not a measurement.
{"fragment": "C2H4", "formula": "C2H4", "face": "Rh(111)", "about": "Part of a network of reactions for the thermal atomic layer deposition of Rh on itself. The slab was cut from the crystal at rev-vdW-DF2's lattice (a = 3.811 Å), and is 6.6 Å thick, with its lowest 50% of atoms held. In rev-vdW-DF2's tests of this slab with Cl, CO and an adatom, a finer k-mesh than the energies' moved an energy of adsorption by up to 0.01 eV (0.6%), a wider cell (where the site was the same) by 0.04 eV (2.1%), and more held layers by 0.06 eV (3.0%), where the percentages are of those energies' mean size. The clean slab has no moment in rev-vdW-DF2, but r²SCAN+rVV10 has a magnetic state that is 3 meV an atom lower, which isn't used.", "method": "Plane-wave PAW DFT. rev-vdW-DF2 made the structures and vibrations, from starts that learned potentials proposed, and r²SCAN+rVV10, optB88-vdW and RPBE are single points on those structures. optB88-vdW is close kin to rev-vdW-DF2, so their agreement shows little, and RPBE has no dispersion, so it binds large fragments too weakly. A star marks what is adsorbed. Each fragment is alone in its cell on a clean face, where a film that grows is crowded and rough. Energies are electronic, with no zero-point energy unless they say so. The slab is Rh64, with its lowest 32 atoms held, in a cell of 1.01 nm² by 22.5 Å, with a dipole correction. Its k-mesh is 2×2 shifted for structures and 3×3 shifted for energies, which are extrapolated from a Gaussian smearing of 0.2 eV. Each energy had a search for lower electronic states. rev-vdW-DF2's also tested for a magnet, and the other methods have spin only where it found one. Free molecules and solids were relaxed in rev-vdW-DF2 too, in cells and meshes of their own, and each method has one cutoff for them and the slab. Atoms count as bonded within 1.22 times the sum of their covalent radii plus 0.1 Å, and hollows of different stacking aren't told apart. Wavenumbers are with the slab held still, so by the reduced mass the stretch of a bond to one of its atoms is too low, by up to about half where that atom is much the lighter.", "search": "The learned potential PET-MAD relaxed 40 starts, which were made by docking it at random sites. It then tried 16 changes to the lowest. Another learned potential relaxed 96 more starts. DFT relaxed 3 of the proposed structures.", "known_errors": ["Against 9 binding energies of H, O and small molecules on Ru, Rh and Ir, derived from measurements, the mean absolute error was 0.33 eV (29% of the mean size) in rev-vdW-DF2, 0.49 (43%) in r²SCAN+rVV10, 0.33 (29%) in optB88-vdW and 0.29 (25%) in RPBE. In rev-vdW-DF2, all of them were too strong. RPBE's error is mostly that of NH₃ and two alkanes, which it binds too weakly or not at all. In rev-vdW-DF2, 7 differences between them of over 0.2 eV (0.61 on average) were 25% off, and 100% had the right sign. So rev-vdW-DF2 missed our pass mark (0.2 eV and 25%, with differences under 50% off and 85% right in sign). Trends between faces are barely tested. No measured case had a halogen, a precursor or a large ligand, or was on Mo or a compound.", "A random 75 early fragments were searched again, about three times as hard and from another seed. In rev-vdW-DF2 that found a state over 0.1 eV lower (3% of a mean formation energy) in 6 of them, by at most 0.8 eV. The larger ones among them had had about 50 to 65 starts on PET-MAD, where later ones have 112."], "adsorption_energy_eV": {"reaction": "C2H4(g) → C2H4*", "rev-vdW-DF2": -1.26, "r²SCAN+rVV10": -1.49, "optB88-vdW": -1.23, "RPBE": -0.51, "range": "0.98 eV, 87% of their mean size (0.26 eV without RPBE)", "signs": "agree"}, "formation_energy_eV": {"reaction": "2 CH4(g) → C2H4* + 2 H2(g)", "rev-vdW-DF2": 1.1, "r²SCAN+rVV10": 1.12, "optB88-vdW": 1.09, "RPBE": 1.91, "range": "0.82 eV, 63% of their mean size (0.03 eV without RPBE)", "signs": "agree"}, "desorption": {"about": "Whole, by detailed balance with an ideal gas, assuming that every collision sticks with no barrier, on 15 sites a nm². It may react sooner. The adsorbate's atoms vibrate harmonically on a rigid slab, with imaginary modes and those under 50 cm⁻¹ raised to that, which understates the entropy of what is loosely bound.", "°C": [200, 300, 400], "rev-vdW-DF2_zero_point_change_on_adsorbing_eV": 0.05, "free_energy_of_adsorption_at_10_Pa_eV": {"rev-vdW-DF2": [-0.09, 0.15, 0.38], "r²SCAN+rVV10": [-0.33, -0.09, 0.14], "optB88-vdW": [-0.06, 0.18, 0.41], "RPBE": [0.66, 0.89, 1.12]}, "log10_rate_constant_per_s": {"rev-vdW-DF2": [3.3, 5.4, 6.9], "r²SCAN+rVV10": [0.7, 3.3, 5.1], "optB88-vdW": [3.6, 5.7, 7.2], "RPBE": [11.2, 12.0, 12.5], "range": [10.5, 8.7, 7.4], "range_without_RPBE": [2.9, 2.4, 2.1]}}, "in_rev-vdW-DF2": {"bonded": "C to 1 Rh (×2)", "bonds_to_the_slab_Å": {"C1–Rh(s)": [2.17], "C4–Rh(s)": [2.17]}, "own_bonds_Å": {"C1–H2": 1.09, "C1–H3": 1.09, "C1–C4": 1.41, "C4–H5": 1.09, "C4–H6": 1.09}, "bader_charge_e": -0.03, "bader_charges_e": {"C1": -0.1, "H2": 0.04, "H3": 0.04, "C4": -0.1, "H5": 0.04, "H6": 0.04}, "work_function_eV": {"clean": 5.43, "with_it": 4.94}, "d_band_centre_of_the_bonded_atoms_when_clean_eV": -1.77, "largest_move_of_a_slab_atom_Å": 0.22, "wavenumbers_cm-1": "69 78 91 323 415 646 805 847 911 939 1177 1178 1392 1453 2994 2997 3061 3083", "structure_Å": "C1 0.00 0.00 2.27; H2 -0.94 0.51 2.50; H3 0.90 0.57 2.51; C4 0.05 -1.41 2.27; H5 -0.85 -1.99 2.50; H6 0.99 -1.92 2.51; Rh(s) 0.04 -0.70 0.22"}, "run_times": ["a search for a fragment's poses with the learned potential PET-MAD (70 atoms): 97 s on 16 vCPUs (AMD EPYC).", "relaxations with a learned potential, and not DFT (70 atoms): 9 s on one shared H100.", "rev-vdW-DF2 relaxation of a slab, 4 runs (64 to 70 atoms): 27 to 137 s each on 16 vCPUs (AMD EPYC).", "rev-vdW-DF2 single point on a slab, with a search for lower electronic states, 3 runs (64 to 70 atoms): 21 to 254 s each on 16 vCPUs (AMD EPYC).", "r²SCAN+rVV10 single point on a slab, with a search for lower electronic states, 2 runs (64 to 70 atoms): 103 to 116 s each on 16 vCPUs (AMD EPYC).", "optB88-vdW single point on a slab, with a search for lower electronic states, 2 runs (64 to 70 atoms): 43 to 58 s each on 16 vCPUs (AMD EPYC).", "RPBE single point on a slab, with a search for lower electronic states, 2 runs (64 to 70 atoms): 26 to 35 s each on 16 vCPUs (AMD EPYC).", "rev-vdW-DF2 force constants of an adsorbate by finite differences in the DFT code (70 atoms): 404 s on 16 vCPUs (AMD EPYC)."]}